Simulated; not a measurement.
{"formula": "SrAg2Sb2", "space_group": "P4/nmm", "property": "optical response and colour of a metal", "method": {"name": "r²SCAN+rVV10", "program": "dft", "known_error": "In our tests on 21 metals, its reflectance near 633 nm missed the measured one by 4 percentage points in the median, but by 19 to 28 in copper, TiN and AuAl₂, and in an earlier test by 38 in VN."}, "notes": ["The spectrum is that of independent particles, without local fields or spin–orbit coupling. The free electrons' damping isn't calculated, but taken as 0.1 eV. The transitions between bands are smeared by 0.1 eV, and their lifetimes, which would smooth peaks and dips, are left out.", "r²SCAN+rVV10 puts the filled d bands of Ag too high, so any transitions from them begin too low, in a true metal by some tenths of an eV.", "The lowest plasmon is taken as the first energy at which ε₁ rises through zero with an ε₂ under 2, or under 5 if that zero is sharp. The strongest peak of energy loss can lie far higher."], "structure": {"origin_choice": 2, "cell": {"a": 4.648, "c": 11.905}, "sites": [["Sr", "2c", 0.25, 0.25, 0.2374], ["Ag", "2a", 0.75, 0.25, 0], ["Ag", "2c", 0.25, 0.25, 0.6398], ["Sb", "2b", 0.75, 0.25, 0.5], ["Sb", "2c", 0.25, 0.25, 0.8639]], "relaxed_in": "r²SCAN+rVV10", "starting_structure": "a calculated one from the Alexandria database"}, "values": {"unscreened_plasma_energy_of_free_electrons_eV": 4.37, "least_unscreened_plasma_energy_over_polarisations_eV": 1.51, "polarisation_of_plasmon_and_onset": "across c", "lowest_plasmon_eV": 1.79, "interband_onset_eV": null, "width_of_clear_window_above_plasmon_eV": 0.0, "reflectance_percent": {"450 nm": 44, "550 nm": 37, "633 nm": 32, "650 nm": 30}, "permittivity_at_633_nm": {"ε1": 12, "ε2": 7.6}, "dip_in_reflectance": {"wavelength_nm": 660, "reflectance_percent": 30}, "interband_ε2": {"0.5 eV": 31, "0.75 eV": 18, "1 eV": 7.5, "1.25 eV": 5.0, "1.5 eV": 3.8, "2 eV": 9.0, "3 eV": 16, "5 eV": 6.0}, "colour_CIELAB": {"L*": 67, "a*": -2, "b*": -7, "C*": 7}, "sunlight_absorbed_by_an_opaque_piece_percent": 49, "daylight_through_a_10_nm_film_percent": 40, "width_of_hyperbolic_range_eV": 0.89, "absorption_of_a_small_sphere_in_water_um2_per_um3": {"400 to 700 nm": 13, "700 to 1350 nm": 11}, "mean_interband_ε2_from_800_to_2500_nm": 11}, "ground_state": {"method": "r²SCAN+rVV10", "program": "dft", "energy_above_hull_meV_per_atom": 33, "magnetic_order": "none"}, "notes_on_the_results": {"notes": ["A reflectance is a flat surface's at normal incidence, and the colour is that of its mirror reflection in daylight. They and ε are means over polarisations. The film is free-standing, and the sunlight is AM1.5G. The sphere is far smaller than the wavelength, and a value for a range is a mean over photon energy. The dip is the lowest clear local minimum from 390 to 750 nm, and its place is only rough.", "The crystal is so anisotropic that the film is calculated from the whole tensor of ε, and not from its mean. The film's value is the daylight that passes through flat grains which are much wider than the wavelength, averaged over all their orientations, for unpolarised light that falls face on. A single crystal 10 nm thick would pass 33 to 51%, depending on its orientation. A film whose grains are far smaller than its thickness would pass 36%, by Bruggeman's effective medium. We haven't tested either model of the grains against a measured film, and grains of a size between them can give a value outside both.", "The free electrons' plasma energy is 4.37 eV (5.2 across c and 1.5 along c). The plasmon is given for light polarised across c, where the crystal conducts best. With the transitions between bands, the lowest plasmon lies at 1.79 eV, where that polarisation's ε₁ rises through zero and ε₂, with the free electrons' part, is 3.8. With such a loss a zero counts only if its width is under a fifth of its energy, and this one's width is 0.34 eV. By axis, the lowest plasmons are: 1.79 eV across c and none under 8 eV (a zero at 0.46 eV is too damped) along c.", "Up to 8 eV, the mean ε₂ of the transitions between bands has a local peak of 16 at 3.1 eV. For light polarised across c, the ε₂ of the transitions between bands is already over 1 at 0.3 eV, the lowest energy that is looked at, so no onset is given. It is over 1 at the plasmon, so no clear window, in which it would stay under 1, opens there.", "At 633 nm, by axis, ε is 3.4 + 4.7i across c and 29 + 13i along c. Depending on the polarisation, it reflects 23% across c and 50% along c, a contrast of 27 points.", "Between 0.5 and 5 eV, a small sphere of it in water absorbs with its most prominent peak at 1.66 eV, where its cross-section for each volume is 30 μm² per μm³ and ε is −3.1 + 4.0i for the polarisation that absorbs most. By 5 eV that cross-section has risen further, to 89. The sphere's plasmon needs ε₁ near −3.5 and a small ε₂.", "From 0.72 eV to 1.61 eV the crystal is hyperbolic: ε₁ is negative for one polarisation and positive for another, and in both larger in size than ε₂. The loss matters least at 1.00 eV, where ε is −29 + 12i across c and 11 + 3.5i along c. Its lower end is set by the positive ε₁, and just beyond it ε is 6.8 + 7.1i along c. Its upper end is set by the negative ε₁, and just beyond it ε is −4.0 + 4.1i across c."]}, "run_times": {"this_property": ["r²SCAN+rVV10 single point with independent-particle optics (10 atoms, 256 k-points, 128-point k-mesh for the optics, 161 bands, k·p interpolation between the k-points): 1.7 min on 4 vCPUs (AMD EPYC)."]}}